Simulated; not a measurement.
{"formula": "Sr12RhPd6", "space_group": "R-3", "property": "plasma frequency and Fermi velocity", "method": {"name": "r²SCAN", "program": "The DFT code and BoltzTraP2 26.3.1", "known_error": "In our tests on 28 metals, its plasma frequencies missed the measured ones by 13% in the median and were mostly too high, most of all in the magnets Fe and FeSn, at 1.7 and 2.6 times the measured."}, "notes": ["BoltzTraP2 interpolated the bands from 426 irreducible k-points. The sums over the Fermi surface are at 300 K, without spin–orbit coupling. The plasma frequency is Drude's, unscreened. All electrons are taken to have one mean free path λ, which isn't calculated. Correlations that make electrons heavier are left out."], "values": {"plasma_frequency_eV": 1.75, "rms_fermi_velocity_1e5_m_per_s": 2.84, "resistivity_times_mean_free_path_1e-16_ohm_m2": 50.4, "lowest_plasma_frequency_eV": 1.72, "highest_plasma_frequency_eV": 1.76, "resistivity_times_mean_free_path_along_best_axis_1e-16_ohm_m2": 49.4, "resistivity_times_mean_free_path_along_worst_axis_1e-16_ohm_m2": 51.0}, "structure": {"cell": {"a": 13.564, "c": 12.644}, "sites": [["Sr", "18f", 0.0242, 0.2117, 0.391], ["Sr", "18f", 0.0344, 0.1968, 0.88], ["Rh", "3a", 0, 0, 0], ["Pd", "18f", 0.0412, 0.2631, 0.6441]], "relaxed_in": "r²SCAN", "starting_structure": "a calculated one from the Alexandria database"}, "ground_state": {"method": "r²SCAN", "program": "dft", "energy_above_hull_meV_per_atom": 84, "magnetic_order": "none"}, "notes_on_the_results": {"notes": ["The plasma frequency is 1.76 eV in the ab plane and 1.72 along c, with a root mean square of 1.75. On their own k-mesh, these sums have 0.51 states per eV and atom at the Fermi level.", "The resistivity times λ is 51.0 × 10⁻¹⁶ Ω m² in the ab plane and 49.4 along c, with a harmonic mean of 50.4."]}, "run_times": {"this_property": ["r²SCAN single point with band energies, 7 runs (19 atoms, 100 k-points): from 36 s (bands at 26 k-points) to 6.8 min (bands at 320 k-points) on 16 vCPUs (Intel Xeon), summing to 18 min.", "BoltzTraP2, band interpolation and Boltzmann transport, 4 runs (19 atoms, 8 bands): from 3 s (178 irreducible k-points) to 4 s (426 irreducible k-points) on 4 vCPUs (AMD EPYC), summing to 15 s.", "Together these used 4.7 vCPU-hours."]}}